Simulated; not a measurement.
{"formula": "V4CrGa", "space_group": "C2/m", "property": "plasma frequency and Fermi velocity", "method": {"name": "r²SCAN", "program": "The DFT code and BoltzTraP2 26.3.1", "known_error": "In our tests on 28 metals, its plasma frequencies missed the measured ones by 13% in the median and were mostly too high, most of all in the magnets Fe and FeSn, at 1.7 and 2.6 times the measured."}, "notes": ["BoltzTraP2 interpolated the bands from 2886 irreducible k-points. The sums over the Fermi surface are at 300 K, without spin–orbit coupling. The plasma frequency is Drude's, unscreened. All electrons are taken to have one mean free path λ, which isn't calculated. Correlations that make electrons heavier are left out.", "These are the figures of the magnetic order that is given, and can change much with that order.", "The remaining notes are on the crystal's structure and ground state.", "r²SCAN puts the magnetic metals Cr, Fe and Co too low in energy beside many of their compounds, so one that has been made can seem unstable, most of all where that element is among its competing phases.", "r²SCAN can give a metal moments that are too large, or that the real one lacks, and can choose the wrong order."], "values": {"plasma_frequency_eV": 1.9, "rms_fermi_velocity_1e5_m_per_s": 1.71, "resistivity_times_mean_free_path_1e-16_ohm_m2": 25.2, "lowest_plasma_frequency_eV": 1.66, "highest_plasma_frequency_eV": 2.27, "resistivity_times_mean_free_path_along_best_axis_1e-16_ohm_m2": 18.4, "resistivity_times_mean_free_path_along_worst_axis_1e-16_ohm_m2": 31.4}, "structure": {"cell": {"a": 9.095, "b": 4.212, "c": 5.209, "beta": 125.79}, "sites": [["V", "4i", 0.325, 0, 0.4962], ["V", "4i", 0.3412, 0, 0.0225], ["Cr", "2a", 0, 0, 0], ["Ga", "2c", 0, 0, 0.5]], "relaxed_in": "r²SCAN", "starting_structure": "a calculated one from the Alexandria database"}, "ground_state": {"method": "r²SCAN", "program": "dft", "energy_above_hull_meV_per_atom": 115, "magnetic_order": "antiferromagnetic"}, "notes_on_the_results": {"notes": ["The plasma frequency is 2.27 eV at 17° from c, 1.72 at 17° from the normal to the bc plane and 1.66 along b, with a root mean square of 1.90. On their own k-mesh, these sums have 0.64 states per eV and atom at the Fermi level.", "The resistivity times λ is 18.4 × 10⁻¹⁶ Ω m² at 14° from c, 30.4 at 14° from the normal to the bc plane and 31.4 along b, with a harmonic mean of 25.2."]}, "run_times": {"this_property": ["r²SCAN single point with band energies, 12 runs (12 atoms, 576 k-points, spin-polarised): from 44 s (bands at 404 k-points) to 1.7 min (bands at 148 k-points) on 16 vCPUs, summing to 12 min.", "BoltzTraP2, band interpolation and Boltzmann transport, 4 runs (12 atoms, 18 bands): from 7 s (148 irreducible k-points) to 51 s (2,886 irreducible k-points) on 4 vCPUs (AMD EPYC), summing to 75 s.", "Together these used 3.2 vCPU-hours."]}}